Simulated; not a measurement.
{"formula": "GaGeSb", "space_group": "P-3m1", "property": "electric field gradients and quadrupole couplings", "method": {"name": "r²SCAN+rVV10", "program": "dft", "known_error": "In our tests on 74 crystals, 83 quadrupole couplings of various elements lay typically 10% from the measured ones, and within 25% four times in five, though small ones can be far off."}, "notes": ["The gradients are for atoms at rest. Vzz is the tensor's principal value of largest size. A coupling is the size of eQVzz/h, for the isotope's tabulated quadrupole moment Q (Stone, IAEA, INDC(NDS)-0833, 2021).", "Spin–orbit coupling is left out, which can move the gradients at and beside Sb. In our tests it moved some heavy elements' by next to nothing, and Bi's in Bi₂Se₃ by over half."], "caution": "Some of these results are doubtful; see the notes after them.", "structure": {"cell": {"a": 4.217, "c": 10.378}, "sites": [["Ga", "2c", 0, 0, 0.1177], ["Ge", "2d", "1/3", "2/3", 0.465], ["Sb", "2d", "1/3", "2/3", 0.2107]], "relaxed_in": "r²SCAN+rVV10", "starting_structure": "a calculated one from the Alexandria database"}, "values": {"sites": {"Ga": {"Vzz_1e21_V_per_m2": -5.22, "asymmetry": 0.0, "isotope": "69Ga", "quadrupole_coupling_size_MHz": 21.6, "highest_NQR_line_MHz": 10.8}, "Ge": {"Vzz_1e21_V_per_m2": 0.03}, "Sb": {"Vzz_1e21_V_per_m2": 18.8, "asymmetry": 0.0, "Vzz_axis": "along c (towards a neighbouring Ge)", "isotope": "121Sb", "quadrupole_coupling_size_MHz": 247, "highest_NQR_line_MHz": 74.1}}}, "ground_state": {"method": "r²SCAN+rVV10", "program": "dft", "energy_above_hull_meV_per_atom": 83, "magnetic_order": "none"}, "notes_on_the_results": {"notes": ["By Löwdin's projections, Sb's p orbital along the axis of Vzz holds 0.98 electrons, and the two across it 1.16 each on average. These counts move charge from anions to cations, so they compare only between sites with like neighbours, and to about 0.03 electron. In our tests an imbalance of under 0.2 electron followed the gradient poorly.", "At Ga and Ge, a coarser mesh of k-points may change the gradient by up to a quarter, or by 0.04 × 10²¹ V/m² where it is small.", "At Ge the asymmetry comes out as 0.00, and 73Ge's coupling and highest NQR line as 0.125 and 0.021 MHz. Only Vzz is given as a value, and it shows only that the gradient is near zero, since in a metal so small a one may be mostly the k-mesh's noise."]}, "run_times": {"this_property": ["r²SCAN+rVV10 single point with electric field gradients, 2 runs (6 atoms): 7 s (1,125 k-points) and 12 s (2,888 k-points) on 16 vCPUs (AMD EPYC).", "r²SCAN+rVV10 single point (6 atoms, 576 k-points): 16 s on 4 vCPUs (AMD EPYC).", "Together these used 6.1 vCPU-minutes."]}}